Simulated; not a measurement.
{"formula": "Pd", "space_group": "P6_3/mmc", "property": "Bader charges", "method": {"name": "r²SCAN, with Bader's analysis of the density", "program": "our DFT code", "known_error": "In our tests on over 100 crystals, our DFT code's and VASP's mean charges of an element differed by 0.01 e in the median, and by about 0.3 e at most, in perchlorates, where our DFT code's match a calculation with all the electrons."}, "notes": ["A Bader charge is not an oxidation state: in a salt it's usually smaller, and in an alloy it also counts how the atoms share the space.", "Our own script averages the atoms' charges, and gives any maximum of the density on a bond between two like atoms of a non-metal or metalloid to those atoms.", "Electrons between the atoms, as in an electride, count as an atom's unless the density has a maximum there."], "caution": "The crystal's structure or ground state is in some doubt; see the notes after the results.", "values": {"mean_charges_e": {"Pd": 0.0}, "mean_basin_volumes_Å3": {"Pd": 15.0}}, "structure": {"cell": {"a": 2.76, "c": 9.095}, "sites": [["Pd", "2a", 0, 0, 0], ["Pd", "2c", "1/3", "2/3", 0.25]], "relaxed_in": "r²SCAN", "starting_structure": "a calculated one from the Open Quantum Materials Database"}, "ground_state": {"method": "r²SCAN", "program": "our DFT code", "energy_above_hull_meV_per_atom": 14, "magnetic_order": "ferromagnetic"}, "notes_on_the_results": {"notes": ["The remaining notes are on the crystal's structure and ground state.", "Another structure of this formula, a measured one (COD 9008478) in space group Fm-3m, lies 14 meV per atom below the crystal.", "DFT often gives a metal weak moments that the real one lacks, so this one's may not be real."]}, "run_times": {"this_property": ["Our DFT code, r²SCAN single point with Bader charges (4 atoms, 4,608 k-points, spin-polarised): 60 s on 4 vCPUs (AMD EPYC)."]}}